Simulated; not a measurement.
{"formula": "C6H10Br2HgN2S4", "space_group": "P-1", "property": "refractive index and optical absorption", "method": {"name": "r²SCAN+rVV10 by independent particles, moved to HSE06's gap, without excitons, local fields, phonons or spin–orbit coupling", "program": "dft", "known_error": "In our tests on three crystals of molecules or rare-gas atoms the refractive index was 6 to 9% too high, partly because their relaxed cells are denser than the measured ones."}, "notes": ["Local fields, which are strong in a molecule or a molecular ion, would lower the index most along its bonds, and can halve the birefringence. If p, d or f levels of Hg form a band edge, spin–orbit coupling mixes them, which can brighten a weak or forbidden transition, though not one that parity forbids, and can shrink the spread between polarisations.", "The onsets rest on HSE06's gap, which is too narrow in such crystals, and leave out excitons, which lower a real edge and so take back much of that error, or reverse it. In our two tests, that gap lay 0.3 and 0.4 eV above the measured edge of absorption.", "Coordinates of k are in the reciprocal axes of the conventional cell.", "The remaining notes are on the crystal's structure and ground state.", "In a crystal of molecules, the gap in r²SCAN+rVV10 was typically 35 to 45% narrower than by G₀W₀ in our tests."], "structure": {"cell": {"a": 7.503, "b": 8.88, "c": 10.918, "alpha": 82.99, "beta": 73.4, "gamma": 80.26}, "sites": [["N", "2i", 0.1212, 0.0762, 0.0793], ["N", "2i", 0.3171, 0.4287, 0.4904], ["H", "2i", 0.0757, 0.0953, 0.2754], ["H", "2i", 0.0603, 0.3663, 0.2529], ["H", "2i", 0.0693, 0.6114, 0.8634], ["H", "2i", 0.0432, 0.3828, 0.584], ["H", "2i", 0.1299, 0.8633, 0.78], ["H", "2i", 0.1182, 0.9619, 0.0739], ["H", "2i", 0.1285, 0.1131, 0.5935], ["H", "2i", 0.1945, 0.3688, 0.6848], ["H", "2i", 0.3145, 0.5441, 0.4926], ["H", "2i", 0.3532, 0.1226, 0.6161], ["Hg", "2i", 0.4109, 0.7185, 0.2337], ["C", "2i", 0.0186, 0.1498, 0.1965], ["C", "2i", 0.0444, 0.319, 0.1699], ["C", "2i", 0.1873, 0.3456, 0.5907], ["C", "2i", 0.2476, 0.1766, 0.5677], ["C", "2i", 0.252, 0.1477, 0.9976], ["C", "2i", 0.3999, 0.3598, 0.3839], ["S", "2i", 0.2601, 0.3266, 0.0398], ["S", "2i", 0.3557, 0.1725, 0.3955], ["S", "2i", 0.3978, 0.0688, 0.8641], ["S", "2i", 0.4623, 0.5659, 0.7538], ["Br", "2i", 0.1503, 0.7019, 0.1124], ["Br", "2i", 0.2244, 0.8088, 0.4687]], "relaxed_in": "r²SCAN+rVV10", "starting_structure": "a measured one from the Crystallography Open Database"}, "values": {"refractive_index_at_long_wavelengths": 1.94, "electronic_permittivity": 3.77, "refractive_index_at_589_nm": 2.01, "refractive_index_at_589_nm_by_polarisation": {"at 28° from a": 1.82, "at 43° from b": 2.07, "at 47° from b": 2.13}, "birefringence_at_long_wavelengths": 0.268, "birefringence_at_589_nm": 0.306, "abbe_number": 18, "onset_of_direct_absorption_at_1_per_μm_eV": 3.99, "onset_above_band_gap_eV": 0.02, "onset_of_direct_absorption_at_10_per_μm_eV": 4.1, "direct_absorption_at_589_nm_per_μm": 0, "efficiency_of_an_ideal_solar_cell_0.5_μm_thick_by_direct_absorption_percent": 0.0}, "ground_state": {"method": "r²SCAN+rVV10", "program": "dft", "energy_above_hull_meV_per_atom": 176, "magnetic_order": "none"}, "notes_on_the_results": {"notes": ["Every transition is moved up by 0.80 eV, which makes the least direct gap 3.99 eV, as in HSE06. That is also its band gap, to within 0.02 eV.", "The transition across r²SCAN+rVV10's least direct gap, at a point near k = (−0.01, 0.08, 0.32), is weak: its Kane energy 2|p|²/m is 0.44 eV, as a mean over polarisations. The first transition at that point whose mean Kane energy is 1 eV or more lies 0.74 eV higher.", "Some polarisation reaches 1 per μm at 3.99 eV, and at 4.09 eV all of them do, a spread of 0.09 eV.", "Up to 11 eV, the mean ε₂, smoothed, has 5 peaks, of which the lowest in energy and the most prominent are 4.8 at 4.8 eV, 2.4 at 7.0 eV, 4.5 at 8.8 eV and 3.7 at 9.9 eV."]}, "run_times": {"this_property": ["HSE06 single point with band energies (50 atoms, 12 k-points, bands at 3 k-points): 2.1 min on 32 vCPUs (AMD EPYC).", "r²SCAN+rVV10 single point with independent-particle optics, 2 runs (50 atoms, 32 k-points): 36 s (1 k-point for the optics, 78 empty bands) and 13 min (147 empty bands) on 16 vCPUs.", "Together these used 4.7 vCPU-hours."]}}